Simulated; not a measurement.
{"formula": "Rb3VBr6", "space_group": "P2_1/c", "property": "refractive index and optical absorption", "method": {"name": "r²SCAN+U+rVV10 by independent particles, moved to HSE06's gap, without excitons, local fields, phonons or spin–orbit coupling", "program": "dft", "known_error": "We have no test on magnets, and in our tests on 54 other crystals with direct gaps over 1.2 eV, it missed the refractive index measured below the gap by 3% on average."}, "notes": ["In a magnet one shift for all transitions is crude, and those within an ion's own shell, which colour many such crystals, are missing.", "The onsets share the error of HSE06's gap. In our tests on 44 magnetic insulators of 3d metals, HSE06 missed the measured gap, mostly an edge of absorption, by 0.7 eV on average, and was usually too wide.", "Coordinates of k are in the reciprocal axes of the conventional cell.", "The remaining notes are on the crystal's structure and ground state.", "In our tests on five chlorides and bromides, the gap in r²SCAN with a U was up to 1.5 eV too narrow.", "r²SCAN+U+rVV10 can choose the wrong magnetic order, or give one to a crystal that really has none."], "caution": "The crystal's structure or ground state is in some doubt; see the notes after the results.", "values": {"refractive_index_at_long_wavelengths": 1.74, "electronic_permittivity": 3.04, "refractive_index_at_589_nm": 1.79, "birefringence_at_long_wavelengths": 0.008, "birefringence_at_589_nm": 0.01, "abbe_number": 20, "onset_of_direct_absorption_at_1_per_μm_eV": 2.96, "onset_above_band_gap_eV": 0.07, "onset_of_direct_absorption_at_10_per_μm_eV": 3.62, "direct_absorption_at_589_nm_per_μm": 0, "efficiency_of_an_ideal_solar_cell_0.5_μm_thick_by_direct_absorption_percent": 3.4}, "structure": {"cell": {"a": 7.618, "b": 8.258, "c": 13.577, "beta": 124.88}, "sites": [["Rb", "2a", 0, 0, 0], ["Rb", "4e", 0.2858, 0.081, 0.7538], ["V", "2d", 0.5, 0, 0.5], ["Br", "4e", 0.18, 0.0298, 0.2824], ["Br", "4e", 0.2656, 0.6597, 0.0458], ["Br", "4e", 0.3981, 0.233, 0.0529]], "relaxed_in": "r²SCAN+U+rVV10 (U = 1 eV on V)", "starting_structure": "a calculated one from the Alexandria database"}, "ground_state": {"method": "r²SCAN+U+rVV10", "program": "dft", "energy_above_hull_meV_per_atom": 29, "magnetic_order": "ferromagnetic", "kind_of_order_is_decided_in_this_method": false}, "notes_on_the_results": {"notes": ["Every transition is moved up by 1.31 eV, which makes the least direct gap 2.89 eV, as in HSE06. That is also its band gap.", "The transition across r²SCAN+U+rVV10's least direct gap, at the zone-boundary point k = (0.5, 0.5, −0.5), is forbidden or nearly so: its Kane energy 2|p|²/m is under 0.01 eV. The first transition at that point whose mean Kane energy is 1 eV or more lies 1.98 eV higher.", "The polarisations' onsets lie close together: their spread, from where one reaches 1 per μm to where all do, is 0.05 eV.", "Up to 10 eV, the mean ε₂, smoothed by 0.1 eV, has 5 peaks, of which the lowest in energy and the most prominent are 0.77 at 3.9 eV, 2.2 at 5.1 eV, 3.2 at 6.6 eV and 2.5 at 7.6 eV.", "Sunlight (AM1.5G) offers 2.5 mA/cm² above the band gap of 2.89 eV, of which a film 500 nm thick on a mirror, with no reflection at its front, absorbs 1.4. With only the radiative loss of a perfect absorber with that gap, a film's efficiency would be 3.4%.", "The remaining notes are on the crystal's structure and ground state.", "Another structure of this formula, one built by analogy with a form of Rb₃CrBr₆, in space group R-3c, lies 16 meV per atom below the crystal.", "The magnetic order is undecided, since the lowest states are too close to rank with confidence. The spins lie 7.6 Å or more apart and hardly couple, so they would be paramagnetic at all but the lowest temperatures."]}, "run_times": {"this_property": ["HSE06 single point with band energies (20 atoms, 12 k-points, bands at 7 k-points, spin-polarised): 61 s on 32 vCPUs (Intel Xeon).", "r²SCAN+U+rVV10 single point with independent-particle optics (20 atoms, 72 k-points, 36-point k-mesh for the optics, 213 bands, k·p interpolation between the k-points, spin-polarised): 78 s on 16 vCPUs (AMD EPYC).", "r²SCAN+U+rVV10 single point with independent-particle optics (20 atoms, 72 k-points, 1 k-point for the optics, 51 empty bands, spin-polarised): 74 s on 16 vCPUs (AMD EPYC).", "Together these used 73 vCPU-minutes."]}}